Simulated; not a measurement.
{"formula": "BaTe", "space_group": "Fm-3m", "property": "point defect", "of": {"defect": "O on Te's site"}, "method": {"name": "r²SCAN+rVV10 supercell at one k-point, searched from several starting structures in PBEsol, corrected for its size, and set against HSE06's band edges", "program": "VASP 6.6.1, with our DFT code for the band edges and the permittivity, and pydefect 0.10.1 for the correction", "known_error": "This sort of defect wasn't checked systematically, but donors' levels deeper than 0.1 eV were 0.4 eV from measured ones on average, and anion vacancies' 0.6 eV; formation energies were 0.5 eV off for Schottky and Frenkel pairs, nearly all in halides, and a like calculation of neutral oxygen vacancies was 0.8 eV off."}, "notes": ["Charges from +2 to −2 were calculated, in a supercell of 54 atoms whose images lie 14.9 Å apart. There, at one mean-value k-point, away from Γ, VASP relaxed 18 defect structures with PBEsol, and then, with r²SCAN+rVV10, the best at each charge that the defect held. A relaxation stops, often at its first step in the second functional, once it is predicted to gain under 4 meV more in the first or 8 meV in the second, and that gain is counted. One that runs out of steps may have up to 50 meV left. The size correction (after Kumagai and Oba) uses a static permittivity of 11.1.", "O₂ is taken as no richer than at 1000 K and 1 bar, and all else is at 0 K.", "The remaining notes are on the crystal's structure and ground state.", "The gap in r²SCAN+rVV10 is typically 20 to 30% too narrow, by our tests.", "With spin–orbit coupling a gap in r²SCAN+rVV10 is usually too narrow, so it needn't be nearer the real one than the gap without."], "caution": "Some of these results are doubtful; see the notes after them.", "structure": {"cell": {"a": 7.016}, "sites": [["Ba", "4a", 0, 0, 0], ["Te", "4b", 0.5, 0.5, 0.5]], "relaxed_in": "r²SCAN+rVV10", "starting_structure": "a measured one from the Crystallography Open Database"}, "values": {"host_band_gap_eV": 2.3, "stable_charges": [2, 0], "transition_levels": [{"charges": "+2/0", "above_valence_band_eV": 0.08, "below_conduction_band_eV": 2.22}], "formation_energy_with_fermi_level_at_valence_band_top_eV": {"+2": 1.57, "+1": 2.59, "0": 1.74}, "formation_energy_with_fermi_level_in_mid_gap_eV": 1.74, "growth_for_these_energies": {"favours_the_defect": "most", "chemical_potentials_from_elements_at_0_K_eV": {"O": -2.46, "Te": -0.84}, "in_equilibrium_with": ["solid Ba₂OTe from the Materials Project"]}}, "ground_state": {"method": "r²SCAN+rVV10", "program": "our DFT code", "energy_above_hull_meV_per_atom": 0, "magnetic_order": "none"}, "notes_on_the_results": {"notes": ["Aligned by the mean electrostatic potential, HSE06's valence-band top lies 0.26 eV below r²SCAN+rVV10's, and its conduction-band bottom 0.21 eV above r²SCAN+rVV10's, whose gap is 1.84 eV with the supercell's settings. These values leave out spin–orbit coupling, which narrows the ground state's gap by 0.26 eV. Unless it is said below, a deep level stays put while those edges move, so its depth changes by that edge's shift.", "The level (+2/0) takes more than one electron at once (negative U), and there the charge +1 lies 0.94 eV higher.", "At a charge of 0, it has 3 Ba at 2.52 Å, where Te had 6 Ba at 3.51 Å (of which 3 Ba are now 4.42 Å away), and lies 1.1 Å off the site. At a charge of +2, it has 1 Te at 2.00 Å and 2 Ba at 2.57 Å, where Te had 6 Ba at 3.51 Å (of which 4 Ba are now 4.67 to 6.23 Å away), and lies 3.0 Å off the site.", "That near the valence-band top, and at so high a charge, (+2/0) may not lie in the gap at all, given the error of the correction for the cell's size.", "The level (+2/0) lies inside r²SCAN's own valence band, and would leave the gap if it moved with that edge to HSE06's. At a charge of +2 it has moved so far that it is really an interstitial beside a vacancy. An electron that might trap itself beside it wasn't sought. Only the nearest neighbours are listed, so longer bonds may be left out."]}, "run_times": {"this_property": ["Our DFT code, r²SCAN single point, 2 runs (2 atoms): 5 s (5×5×5 k-mesh) and 5 s (432 k-points) on 4 vCPUs (AMD EPYC).", "Our DFT code, r²SCAN single point with band energies, 4 runs (2 atoms): from 3 s (5×5×5 k-mesh, bands at 12 k-points) to 5 s (6×6×6 k-mesh, bands at 4 k-points) on 4 vCPUs, summing to 16 s.", "Our DFT code, HSE06 single point with band energies (2 atoms, 5×5×5 k-mesh, bands at 1 k-point): 9 s on 16 vCPUs (AMD EPYC).", "Our DFT code, r²SCAN DFPT Γ-point phonons, permittivity and Born charges with their ground state (2 atoms, 6×6×6 k-mesh, further k-points of its own for the field's response): 11 s on 4 vCPUs (Intel Xeon 6975P-C).", "pydefect, finite-size charge corrections, 18 runs: 2 to 5 s each on 4 vCPUs, summing to 57 s.", "Its runs, timed or not, include those on the perfect crystal, and any on an element, but not those behind its hull of competing phases."]}}